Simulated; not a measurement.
{"step": "AlHF* → AlF* + H*", "face": "Al₃Ta(110)", "about": "Part of a network of reactions for the thermal atomic layer deposition of Al3Ta on itself. The slab was cut from the crystal at rev-vdW-DF2's lattice (a = 3.846, c = 8.550 Å), and is 8.1 Å thick, with its lowest 57% of atoms held and Al outermost. In rev-vdW-DF2 it had the lowest surface energy of 23 endings of 9 low-index faces that aren't polar, each in its smallest cell, at chemical potentials midway between those of the film's equilibria with its two neighbouring solids. In rev-vdW-DF2's tests of this slab with Cl, CO and an adatom, a finer k-mesh than the energies' moved an energy of adsorption by up to 0.01 eV (0.7%), a wider cell (where the site was the same) by 0.01 eV (0.6%), and more held layers by 0.04 eV (2.3%), where the percentages are of those energies' mean size.", "method": "Plane-wave PAW DFT in our DFT code. rev-vdW-DF2 made the structures and vibrations, from starts that learned potentials proposed, and r²SCAN+rVV10, optB88-vdW and RPBE are single points on those structures. optB88-vdW is close kin to rev-vdW-DF2, so their agreement shows little, and RPBE has no dispersion, so it binds large fragments too weakly. A star marks what is adsorbed. Each fragment is alone in its cell on a clean face, where a film that grows is crowded and rough. Energies are electronic, with no zero-point energy unless they say so. The slab is Al66Ta18, with its lowest 48 atoms held, in a cell of 1.40 nm² by 25 Å, with a dipole correction. Its k-mesh is 2×2 shifted for structures and 3×3 for energies, which are extrapolated from a Gaussian smearing of 0.2 eV. Each energy had a search for lower electronic states. rev-vdW-DF2's also tested for a magnet, and the other methods have spin only where it found one. Wavenumbers are with the slab held still, so by the reduced mass the stretch of a bond to one of its atoms is too low, by up to about half where that atom is much the lighter. Reactants and products are each at their lowest found, and apart, from runs that aren't among those timed here. Atoms count as bonded within 1.22 times the sum of their covalent radii plus 0.1 Å, and hollows of different stacking aren't told apart.", "search": "The learned potential PET-MAD began 18 scans and 40 guesses with the bonds half made, and refined the lowest, which it also tried at 24 other places. Another learned potential climbed from 32 copies of the lowest tops. DFT tried 2 of the lowest paths, and a lower one may exist. Moves between sites and conformers are taken to be faster than the step. One calculator jumped between all these structures, which is the likely cause of any warning on its trajectory's energy.", "known_errors": ["Against 15 barriers of small molecules on Ru, Rh, Ir and NiAl, derived from measurements (three are those of functionals that match molecular beams, one of them RPBE), the mean absolute error was 0.41 eV (46% of the mean size) in rev-vdW-DF2, 0.50 (55%) in r²SCAN+rVV10, 0.35 (39%) in optB88-vdW and 0.16 (18%) in RPBE. On average rev-vdW-DF2 put the 7 from the gas 0.56 eV (77%) too low, the 5 splittings on the surface 0.29 eV (31%) too low and the 3 recombinations 0.28 eV (22%) too high. In rev-vdW-DF2, 29 differences between them of over 0.2 eV (0.87 on average) were 58% off, and 86% had the right sign. So rev-vdW-DF2 missed our pass mark (0.2 eV and 25%, with differences under 50% off and 85% right in sign). RPBE met it. Trends between faces are barely tested. No measured case had a halogen, a precursor or a large ligand, or was on Mo or a silicide.", "In all 26 whole reactions that were checked against tabulated enthalpies (of metal halides, carbonyls and RuO₄), all four methods put the way from the gaseous precursor to the film too far uphill, by a mean 1.6 to 1.9 eV a molecule (47% to 57% of the mean size). Their spread doesn't show this error, and how it's shared among the steps is unknown.", "A random 162 steps were searched again on PET-MAD alone, about three times as hard and from another seed. In rev-vdW-DF2 its top was over 0.1 eV lower (about 14% of a typical barrier) in 24, and that much higher in 11. Only 10 of the lower ones were converged saddles that lead to the products, and those were at most 0.5 eV lower.", "As a test of the program alone, VASP made r²SCAN+rVV10 single points on the same structures for 1099 steps of smaller fragments without spin. Its barriers differed from our DFT code's by a mean 0.004 eV (0.6% of their mean size), and by at most 0.03."], "outcome": "The top is a saddle that was converged on DFT's forces, with a negative curvature along its mode. DFT relaxations from its two sides gave the structures before and after it. Those could stop at 0.05 eV/Å, so either may be a shelf and no true minimum.", "top_above_the_reactants_eV": {"rev-vdW-DF2": 0.56, "r²SCAN+rVV10": 0.6, "optB88-vdW": 0.61, "RPBE": 0.47, "range": "0.14 eV, 25% of their mean size (0.05 eV without RPBE)"}, "reaction_energy_eV": {"rev-vdW-DF2": 0.71, "r²SCAN+rVV10": 0.84, "optB88-vdW": 0.74, "RPBE": 0.51, "range": "0.33 eV, 47% of their mean size (0.13 eV without RPBE)", "signs": "agree"}, "rates": {"about": "By transition-state theory, at kT/h over the highest in free energy of the top and the two sides, with no tunnelling, diffusion or count of equivalent paths. Where two fragments meet, a constant is per site, and is to be multiplied by both coverages. The adsorbate's atoms vibrate harmonically on a rigid slab, with imaginary modes and those under 50 cm⁻¹ raised to that, which understates the entropy of what is loosely bound.", "°C": [200, 300, 400], "forward": {"rev-vdW-DF2_zero_point_change_to_the_top_eV": -0.05, "rev-vdW-DF2_prefactor_over_the_top_at_300_°C_per_s": "1.2e+13", "log10_rate_constant_per_s": {"rev-vdW-DF2": [6.4, 7.8, 8.8], "r²SCAN+rVV10": [5.1, 6.7, 7.9], "optB88-vdW": [6.1, 7.6, 8.6], "RPBE": [8.5, 9.3, 9.9], "range": [3.4, 2.6, 2.0], "range_without_RPBE": [1.3, 1.1, 0.9]}}, "backward": {"rev-vdW-DF2_zero_point_change_to_the_top_eV": -0.02, "rev-vdW-DF2_prefactor_over_the_top_at_300_°C_per_s": "2.0e+12", "log10_rate_constant_per_s": {"rev-vdW-DF2": [13.0, 13.1, 13.1], "r²SCAN+rVV10": [13.0, 13.1, 13.1], "optB88-vdW": [13.0, 13.1, 13.1], "RPBE": [12.9, 12.8, 12.7], "range": [0.1, 0.3, 0.4], "range_without_RPBE": [0.0, 0.0, 0.0]}}}, "in_rev-vdW-DF2": {"apart": {"AlHF*": "Al to 4 Al and 1 Ta; F to 1 Al", "AlF*": "Al to 5 Al", "H*": "H to 2 Al"}, "along_the_path": {"before": {"eV_against_the_top_on_the_structures_mesh": -0.46, "parting_Al1–H3_Å": 1.78, "bonded": "Al to 3 Al and 1 Ta; H to 1 Al"}, "top": {"eV_against_the_top_on_the_structures_mesh": 0.0, "parting_Al1–H3_Å": 2.45, "bonded": "Al to 4 Al and 1 Ta; H to 2 Al"}, "after": {"eV_against_the_top_on_the_structures_mesh": 0.0, "parting_Al1–H3_Å": 2.74, "bonded": "Al to 4 Al and 1 Ta; H to 2 Al"}}, "at_the_top": {"bonds_to_the_slab_Å": {"Al1–Ta(s)": [2.54], "Al1–Al(s)": [2.83, 2.85, 2.98, 3.0], "H3–Al(s)": [1.85, 1.87]}, "own_bonds_Å": {"Al1–F2": 1.66}, "bader_charge_e": -0.72, "bader_charges_e": {"Al1": 1.0, "F2": -0.88, "H3": -0.84}, "work_function_eV": {"clean": 4.01, "with_it": 4.36}, "d_band_centre_of_the_bonded_atoms_when_clean_eV": 0.47, "largest_move_of_a_slab_atom_Å": 0.16, "wavenumbers_cm-1": "48 60 90 124 229 489 586 813 1073", "structure_Å": "Al1 0.00 0.00 1.30; F2 0.01 0.13 2.95; H3 -0.02 -2.45 1.31; Ta(s) -0.04 0.10 -1.25; Al(s) -1.42 2.30 -0.02; Al(s) 1.35 -2.18 0.09; Al(s) 1.36 2.30 -0.02; Al(s) -1.41 -2.17 0.08"}}, "notes": ["In rev-vdW-DF2, r²SCAN+rVV10, optB88-vdW, RPBE the top lies below the reactants or the products, so the barrier is only the rise to the higher of those."], "doubts": ["Some of these results are doubtful; see the notes after them."], "notes_on_the_results": {"doubts": ["On a rigid slab the saddle has no imaginary mode, so its lowest one is left out of the rates."]}, "run_times": ["a search for a fragment's poses with the learned potential PET-MAD (87 atoms): 217 s on 16 vCPUs (AMD EPYC).", "a search for a step's saddles with the learned potential PET-MAD (87 atoms): 508 s on 16 vCPUs (AMD EPYC).", "rev-vdW-DF2 search for a saddle and its ends in our DFT code, with the learned potential PET-MAD choosing the steps (87 atoms): 741 s on 16 vCPUs (AMD EPYC).", "rev-vdW-DF2 relaxation of a slab in our DFT code (84 atoms): 35 s on 16 vCPUs (AMD EPYC).", "rev-vdW-DF2 single point on a slab in our DFT code, with a search for lower electronic states, 3 runs (84 to 87 atoms): 18 to 327 s each on 16 vCPUs (AMD EPYC, Intel Xeon).", "r²SCAN+rVV10 single point on a slab in our DFT code, with a search for lower electronic states, 2 runs (84 to 87 atoms): 126 to 227 s each on 16 vCPUs (AMD EPYC).", "optB88-vdW single point on a slab in our DFT code, with a search for lower electronic states, 2 runs (84 to 87 atoms): 29 to 57 s each on 16 vCPUs (AMD EPYC, Intel Xeon).", "RPBE single point on a slab in our DFT code, with a search for lower electronic states, 2 runs (84 to 87 atoms): 28 to 33 s each on 16 vCPUs (AMD EPYC).", "searches for saddles and their ends with a learned potential, and not DFT (87 atoms): 32 s on one shared H100.", "rev-vdW-DF2 force constants of an adsorbate by finite differences in our DFT code (87 atoms): 219 s on 16 vCPUs (AMD EPYC)."]}